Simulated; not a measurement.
{"formula": "SrTeO3·H2O", "space_group": "P2_1/c", "property": "effective masses", "method": {"name": "r²SCAN+rVV10 without spin–orbit coupling or phonons, as the bare bands' conductivity masses, averaged over each edge's carriers at 300 K", "program": "The DFT code and BoltzTraP2 26.3.1", "known_error": "We have no test on bands as narrow as its holes', whose masses depend strongly on the functional, and whose real carriers often hop as small polarons, while in our tests the electrons' masses of 12 semiconductors were 8% off HSE06's."}, "notes": ["The layers lie in the bc plane.", "A carrier's mass is the harmonic mean over directions.", "The distance to the next band is the least at one k-point, among the states within 0.1 eV of the edge.", "Spin–orbit coupling on its heavy atoms can change the masses markedly.", "The remaining notes are on the crystal's structure and ground state.", "The gap in r²SCAN+rVV10 is typically 20 to 30% too narrow, by our tests."], "structure": {"cell": {"a": 7.647, "b": 7.13, "c": 8.286, "beta": 107.27}, "sites": [["Sr", "4e", 0.1028, 0.143, 0.3361], ["H", "4e", 0.3039, 0.053, 0.709], ["H", "4e", 0.4913, 0.0817, 0.6688], ["Te", "4e", 0.2909, 0.6801, 0.5076], ["O", "4e", 0.0669, 0.6924, 0.9493], ["O", "4e", 0.2002, 0.0187, 0.8571], ["O", "4e", 0.2801, 0.5806, 0.7135], ["O", "4e", 0.357, 0.0832, 0.616]], "relaxed_in": "r²SCAN+rVV10", "starting_structure": "a calculated one from the Materials Project"}, "values": {"electron_mass_mₑ": 2.1, "electron_masses_by_direction_mₑ": {"at 12° from [101]": 1.5, "at 16° from [10−1]": 2.0, "along b": 3.9}, "electron_mass_within_layers_mₑ": 2.3, "electron_density_of_states_mass_mₑ": 2.1, "effective_density_of_conduction_states_at_300_K_per_cm3": 7.7e+19, "conduction_bottom_at": "Γ", "distance_to_the_next_conduction_band_eV": 0.3, "hole_mass_mₑ": 5.9, "hole_masses_by_direction_mₑ": {"at 9° from c": 3.5, "along b": 6.3, "at 9° from the normal to the bc plane": 16}, "hole_mass_within_layers_mₑ": 4.5, "hole_density_of_states_mass_mₑ": 5.6, "effective_density_of_valence_states_at_300_K_per_cm3": 3.3e+20, "valence_top_at": "Γ", "distance_to_the_next_valence_band_eV": 0.04}, "ground_state": {"method": "r²SCAN+rVV10", "program": "dft", "energy_above_hull_meV_per_atom": 0, "magnetic_order": "none"}, "run_times": {"this_property": ["r²SCAN+rVV10 single point with band energies, 5 runs (32 atoms, 24 k-points): from 12 s (bands at 40 k-points) to 46 s (bands at 256 k-points) on 16 vCPUs (AMD EPYC), summing to 2.9 min.", "BoltzTraP2, band interpolation and Boltzmann transport (32 atoms, 6 bands, 536 irreducible k-points): 3 s on 4 vCPUs (Intel Xeon).", "Together these used 46 vCPU-minutes."]}}